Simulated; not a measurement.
{"formula": "Pd2Cu2Ag3", "space_group": "Cmmm", "property": "orbital make-up of the electronic states", "method": {"name": "r²SCAN, with Löwdin's projections of the states", "program": "our DFT code", "known_error": "In our tests on 61 crystals, our DFT code and VASP agreed within 0.05 eV on a centre and 1 point on a share nine times in ten, but another choice of orbitals often changes a share by 10 to 60% of itself, and typically moves a centre by 0.1 eV, or by 0.3 for an early metal's d and 0.7 for a metal's p."}, "notes": ["Our DFT code projects the states on free atoms' orbitals, made orthogonal by Löwdin's method, and our own script averages over energy, so counts and shares are approximate.", "A shell's centre is the mean energy of the middle 80% of its filled states, over all its element's atoms, and its marks are the means around their 10% and 90% points. Its count includes its share of the bonds, so a formally empty shell has one too.", "Energies are from the Fermi level, and states are counted down to −12 eV. A shell may have gaps between its marks, so its centre is a mean and needn't be a level. Weight in a distant band can pull a mark far out, and the centre too.", "Densities of states are of both spins, and are converged to about 5%, except beside narrow peaks and in dips. Those at the Fermi level are averaged over about 0.1 eV, so beside a steep edge they take in its tail."], "caution": "Some of these results are doubtful; see the notes after them.", "structure": {"cell": {"a": 4.075, "b": 18.539, "c": 2.777}, "sites": [["Pd", "4i", 0, 0.1599, 0], ["Cu", "4j", 0, 0.2837, 0.5], ["Ag", "2a", 0, 0, 0], ["Ag", "4j", 0, 0.4219, 0.5]], "relaxed_in": "r²SCAN", "starting_structure": "a calculated one from the Alexandria database"}, "values": {"filled_shells": {"Pd 4d": {"electrons_per_atom": 9.5, "centre_eV": -2.4, "lower_mark_eV": -4.6, "upper_mark_eV": -0.9}, "Cu 3d": {"electrons_per_atom": 9.8, "centre_eV": -2.33, "lower_mark_eV": -3.9, "upper_mark_eV": -1.0}, "Ag 4d": {"electrons_per_atom": 9.9, "centre_eV": -4.72, "lower_mark_eV": -6.1, "upper_mark_eV": -3.0}}, "states_at_the_fermi_level_per_eV_per_atom": 0.3, "mean_states_per_eV_per_atom_in_ranges_from_the_fermi_level": {"−1.5 to 0 eV": 1.17, "−0.3 to 0 eV": 0.3, "0 to 0.3 eV": 0.29, "0 to 1.5 eV": 0.27}, "shares_at_the_fermi_level_percent": {"Pd 4d": 24, "Cu 3d": 13, "Ag 4d": 7, "the rest": 56}, "states_at_the_fermi_level_per_eV_per_atom_of_its_element": {"Pd 4d": 0.25, "Cu 3d": 0.14, "Ag 4d": 0.046}}, "ground_state": {"method": "r²SCAN", "program": "our DFT code", "energy_above_hull_meV_per_atom": 52, "magnetic_order": "none"}, "notes_on_the_results": {"notes": ["Within 1.5 eV of the Fermi level the density of states, per eV and atom and averaged over about 0.1 eV, is highest (2.17) at −0.95 eV. Within 1.5 eV of the Fermi level it is lowest (0.25) at +0.70 eV.", "The rest of the states lies in shells that aren't named, such as most elements' outer s, or in no orbital, as between the atoms. At the Fermi level it is so large that the named shells are a poor description. Most metals' empty p shells aren't projected on, so their neighbours' counts and shares take in part of that weight."]}, "run_times": {"this_property": ["Our DFT code, r²SCAN single point with density of states (7 atoms, 1,053 k-points, 6,936-point k-mesh for the density of states): 31 s on 16 vCPUs (AMD EPYC)."]}}